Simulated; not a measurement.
{"material": "amorphous Sb₃₉Ge₈Te₅₃", "nominal_atomic_percent": {"Ge": 8.0, "Sb": 39.0, "Te": 53.0}, "how_its_cells_were_made": "A learned potential (a NEP) cooled 6 melts of about 99 atoms (starting temperature 1200 K) at 0.7 to 6.3 K/ps, under 0.3 GPa, and another, PET-MAD, annealed them. VASP, in r²SCAN+rVV10 without spin, then relaxed each glass's atoms and volume at 0 K. The melts were cooled under a load, which was chosen to bring six trial glasses near their measured densities. So fast a quench leaves more disorder than a real glass has, and the composition may really crystallise or unmix.", "cell": "Number 1 of 4. One cell's values scatter about the glass's.", "atoms_in_the_cell": {"Ge": 8, "Sb": 38, "Te": 52}, "structure": {"method": "A learned potential's quench, last relaxed in r²SCAN+rVV10 by our DFT code.", "cubic_cell_side_angstrom": 15.08, "positions_angstrom": {"Ge": [[5.53, 5.41, 9.8], [1.38, 13.93, 5.46], [0.68, 1.16, 4.82], [4.57, 0.77, 9.1], [13.49, 6.72, 6.12], [14.64, 10.8, 13.61], [2.31, 13.58, 11.99], [10.04, 5.46, 2.63]], "Sb": [[3.28, 10.01, 3.93], [12.57, 1.81, 13.12], [8.11, 3.94, 13.84], [7.99, 9.84, 9.54], [14.73, 3.86, 12.87], [0.25, 0.87, 2.18], [4.72, 9.11, 12.06], [12.4, 14.71, 6.76], [2.97, 6.76, 6.57], [11.48, 8.11, 9.17], [10.69, 10.82, 10.04], [6.27, 11.98, 3.54], [10.44, 5.5, 13.04], [14.11, 5.13, 10.33], [4.86, 7.08, 1.64], [10.66, 12.84, 2.95], [14.32, 10.96, 5.29], [6.03, 6.56, 12.73], [9.44, 3.24, 1.2], [10.04, 2.15, 4.44], [5.46, 13.58, 10.25], [7.53, 10.12, 0.16], [2.26, 8.08, 9.07], [8.39, 1.93, 10.24], [8.99, 14.06, 10.19], [7.59, 0.08, 1.17], [11.11, 5.36, 6.56], [4.4, 2.22, 0.9], [11.65, 9.19, 3.4], [12.0, 4.25, 4.06], [3.07, 4.05, 2.64], [12.52, 12.45, 13.4], [8.57, 13.9, 7.29], [0.66, 0.57, 11.33], [12.86, 7.5, 11.66], [1.77, 7.62, 13.19], [7.95, 6.32, 4.06], [4.95, 0.65, 4.7]], "Te": [[13.43, 12.74, 10.66], [7.82, 14.38, 3.94], [2.07, 1.24, 8.73], [6.27, 1.39, 7.18], [0.42, 4.99, 6.32], [14.05, 7.72, 3.75], [9.8, 7.72, 5.7], [0.42, 3.64, 1.86], [12.63, 11.24, 1.59], [2.08, 5.84, 10.79], [1.71, 9.95, 6.23], [11.78, 14.92, 9.98], [14.72, 6.37, 14.49], [6.95, 10.88, 11.99], [14.1, 2.41, 6.48], [2.83, 2.64, 5.18], [13.85, 8.76, 7.79], [12.1, 3.58, 0.22], [8.09, 5.63, 9.0], [6.29, 2.98, 2.89], [10.07, 14.01, 0.46], [11.35, 4.08, 10.8], [7.73, 7.2, 14.95], [0.65, 12.54, 3.33], [8.24, 10.05, 2.97], [3.84, 13.43, 6.12], [8.68, 7.13, 11.28], [4.6, 4.67, 7.43], [2.97, 15.04, 1.95], [5.04, 8.39, 9.31], [10.78, 10.13, 12.77], [14.39, 14.94, 14.09], [10.87, 12.27, 6.68], [6.9, 11.56, 7.54], [10.32, 1.69, 7.22], [10.91, 7.54, 1.24], [12.29, 15.08, 3.82], [1.79, 12.06, 14.04], [5.08, 8.47, 5.54], [2.1, 2.49, 12.85], [14.91, 12.91, 7.35], [5.82, 12.9, 0.86], [3.07, 12.12, 9.93], [5.64, 2.58, 10.77], [3.74, 5.64, 14.57], [4.72, 9.66, 0.51], [4.6, 14.58, 12.79], [9.02, 1.42, 12.96], [14.99, 9.43, 11.36], [0.26, 9.18, 0.48], [8.15, 4.11, 5.76], [2.25, 7.62, 2.79]]}}, "density": {"method": "The volume that VASP's r²SCAN+rVV10 gave after the learned potential's quench.", "known_error": "It was about 4% under the measured density in 32 chalcogenide glasses and films.", "g_per_cm3": 5.73}, "thermal_conductivity": {"method": "Calculated by the harmonic theory of Allen and Feldman, in r²SCAN+rVV10 without spin, by our plane-wave PAW DFT code. That relaxed the cell's atoms again at its volume, to 0.003 eV/Å, and found its force constants by perturbation theory, at 300 eV and Γ. They were interpolated to 4×4×4 wavevectors, with the long-ranged forces of the Born charges. A mode's diffusivity sums its couplings to the others by the heat flux, and we gave that sum's delta function a Gaussian's standard deviation of 0.28 meV, which is four spacings of the lower half of the modes. The modes have Bose–Einstein statistics, and the structure is frozen at every temperature. Anharmonicity, the long free paths of sound waves, any electrons' heat and a film's interfaces are left out.", "known_error": "It usually reads low, and it failed its check on changes. For about 35 chalcogenide glasses and films at room temperature, it gave a median of about 0.75 of the measured value, and 0.6 to 1.15 for eight in ten. Most bulk selenides read about 0.7, as did Ge₂Sb₂Te₅, the best-measured film, while one laboratory's films and two Te-rich glasses mostly read high. It followed the changes among bulk Ge–Ga–Se glasses, but among like tellurides it did worse than assuming none. Other temperatures are unchecked, and many such glasses soften or crystallise below 600 K.", "at_300_k_w_per_m_k": 0.14, "along_x_y_and_z_at_300_k_w_per_m_k": [0.146, 0.149, 0.126], "by_temperature_w_per_m_k": {"100 K": 0.132, "150 K": 0.137, "200 K": 0.139, "250 K": 0.14, "300 K": 0.14, "400 K": 0.141, "500 K": 0.141, "600 K": 0.141}}, "dielectric_response": {"method": "Perturbation theory in r²SCAN+rVV10 by our DFT code, on one shifted k-point, with the ions' part from the harmonic modes at Γ. One soft mode can dominate that part in a cell.", "known_error": "These weren't checked against measurements, and defect levels in a quenched cell's gap can inflate them. In 99 chalcogenide cells the electronic constant was a median 6% above that of a method in VASP, and the static one 9%. In this cell, the program warned that the k-points may be too few for this response.", "electronic_dielectric_constant": 19.6, "static_dielectric_constant": 39.0, "mean_born_charges_e": {"Ge": 1.86, "Sb": 2.29, "Te": -1.96}}, "notes_on_the_results": {"remarks": ["3 of the 6 melts showed Bragg peaks at first, and ended amorphous only when cooled again, faster.", "2 of the 6 melts ended with crystallites or stacked layers, and are left out."]}, "run_times": ["r²SCAN+rVV10 relaxation, perturbation theory with a field and Allen–Feldman sums in our DFT code (98 atoms): 3,105 s on 16 vCPUs (AMD EPYC)."]}